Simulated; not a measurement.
{"formula": "Ta5Nb6Pt", "space_group": "Immm", "property": "plasma frequency and Fermi velocity", "method": {"name": "r²SCAN", "program": "The DFT code and BoltzTraP2 26.3.1", "known_error": "In our tests on 28 metals, its plasma frequencies missed the measured ones by 13% in the median and were mostly too high, most of all in the magnets Fe and FeSn, at 1.7 and 2.6 times the measured."}, "notes": ["BoltzTraP2 interpolated the bands from 1173 irreducible k-points. The sums over the Fermi surface are at 300 K, without spin–orbit coupling. The plasma frequency is Drude's, unscreened. All electrons are taken to have one mean free path λ, which isn't calculated. Correlations that make electrons heavier are left out."], "values": {"plasma_frequency_eV": 5.61, "rms_fermi_velocity_1e5_m_per_s": 4.81, "resistivity_times_mean_free_path_1e-16_ohm_m2": 8.13, "lowest_plasma_frequency_eV": 5.06, "highest_plasma_frequency_eV": 6.51, "resistivity_times_mean_free_path_along_best_axis_1e-16_ohm_m2": 6.41, "resistivity_times_mean_free_path_along_worst_axis_1e-16_ohm_m2": 9.61}, "structure": {"cell": {"a": 4.691, "b": 6.57, "c": 13.783}, "sites": [["Ta", "2a", 0, 0, 0], ["Ta", "4i", 0, 0, 0.3325], ["Ta", "4j", 0.5, 0, 0.1652], ["Nb", "4h", 0, 0.2504, 0.5], ["Nb", "8l", 0, 0.2491, 0.167], ["Pt", "2d", 0.5, 0, 0.5]], "relaxed_in": "r²SCAN", "starting_structure": "a calculated one from the Alexandria database"}, "ground_state": {"method": "r²SCAN", "program": "dft", "energy_above_hull_meV_per_atom": 33, "magnetic_order": "none"}, "notes_on_the_results": {"notes": ["The plasma frequency is 6.51 eV along b, 5.14 along a and 5.06 along c, with a root mean square of 5.61. On their own k-mesh, these sums have 0.92 states per eV and atom at the Fermi level.", "The resistivity times λ is 6.41 × 10⁻¹⁶ Ω m² along b, 9.19 along c and 9.61 along a, with a harmonic mean of 8.13."]}, "run_times": {"this_property": ["r²SCAN single point with band energies, 8 runs (12 atoms, 192 k-points): from 10 s (bands at 66 k-points) to 30 s (bands at 320 k-points) on 16 vCPUs (AMD EPYC), summing to 3.0 min.", "BoltzTraP2, band interpolation and Boltzmann transport, 4 runs (12 atoms, 12 bands): from 5 s (66 irreducible k-points) to 13 s (1,173 irreducible k-points) on 4 vCPUs (AMD EPYC), summing to 30 s.", "Together these used 49 vCPU-minutes."]}}